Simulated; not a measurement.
{"formula": "CaMnF4", "space_group": "C2/c", "property": "orbital make-up of the electronic states", "method": {"name": "r²SCAN+U (U = 1.7 eV on Mn), with Löwdin's projections of the states", "program": "our DFT code", "known_error": "In our tests on eleven compounds of Cr to Ni, VASP's U, which acts on other orbitals than our DFT code's, gave the d states 1 to 9 points more of the valence edge, in one made the lowest empty state another band's, and moved the d states' centre up by up to 0.4 eV and the anion's p down by up to 0.6 in the five where those were compared, while another choice of orbitals often changes a share by 10 to 60% of itself."}, "notes": ["Our DFT code projects the states on free atoms' orbitals, made orthogonal by Löwdin's method, and our own script averages over energy, so counts and shares are approximate.", "A shell's centre is the mean energy of the middle 80% of its filled states, over all its element's atoms, and its marks are the means around their 10% and 90% points. Its count includes its share of the bonds, so a formally empty shell has one too.", "What a shell has below the lowest energy that is counted, as in the 2s bands of N, O and F, is left out, so its count can be short.", "Energies are from the valence-band top, and states are counted down to −12 eV. A shell may have gaps between its marks, so its centre is a mean and needn't be a level. Weight in a distant band can pull a mark far out, and the centre too.", "The U lowers the filled states of the shell that it acts on and raises the empty ones, so these figures depend on its size.", "The shares of the highest filled and the lowest empty state are means over any states that are degenerate with them. Those within 0.3 eV can differ, since a flatter band nearby can outweigh that state.", "The empty d shell of Ca is projected on for the shares, and not for the counts.", "The d shell of Ca is wide enough to take in part of the neighbours' states, so its weight in the filled states can be too high.", "The remaining notes are on the crystal's structure and ground state.", "In our tests on five chlorides and bromides, the gap in r²SCAN with a U was up to 1.5 eV too narrow. We have tested no fluoride, whose gap may be several eV too narrow.", "r²SCAN+U can choose the wrong magnetic order, or give one to a crystal that really has none."], "caution": "Some of these results are doubtful; see the notes after them.", "structure": {"cell": {"a": 7.224, "b": 10.935, "c": 5.306, "beta": 131.58}, "sites": [["Ca", "4e", 0, 0.1327, 0.25], ["Mn", "4e", 0, 0.6009, 0.25], ["F", "8f", 0.1707, 0.2797, 0.663], ["F", "8f", 0.2491, 0.4773, 0.2431]], "relaxed_in": "r²SCAN+U (U = 1.7 eV on Mn)", "starting_structure": "a calculated one from the Alexandria database"}, "values": {"filled_shells": {"Mn 3d": {"electrons_per_atom": 5.1, "centre_eV": -1.71, "lower_mark_eV": -4.9, "upper_mark_eV": -0.2}, "F 2p": {"electrons_per_atom": 5.8, "centre_eV": -4.02, "lower_mark_eV": -5.3, "upper_mark_eV": -2.7}}, "shares_within_0.3_eV_of_the_valence_band_top_percent": {"Mn 3d": 68, "F 2p": 30, "Ca 3d": 1, "the rest": 2}, "shares_within_0.3_eV_of_the_conduction_band_bottom_percent": {"F 2p": 4, "the rest": 96}, "shares_of_the_highest_filled_state_percent": {"Mn 3d": 65, "F 2p": 33, "the rest": 2}, "shares_of_the_lowest_empty_state_percent": {"F 2p": 2, "the rest": 97}, "other_spins_edge_below_the_valence_band_top_eV": 2.66, "other_spins_edge_above_the_conduction_band_bottom_eV": 0.7, "top_and_bottom_have_opposite_spins": false}, "ground_state": {"method": "r²SCAN+U", "program": "our DFT code", "energy_above_hull_meV_per_atom": 12, "magnetic_order": "ferromagnetic", "kind_of_order_is_decided_in_this_method": false}, "notes_on_the_results": {"notes": ["The rest of the states lies in shells that aren't named, such as most elements' outer s, or in no orbital, as between the atoms. At the conduction-band bottom it is so large that the named shells are a poor description. Most metals' empty p shells aren't projected on, so their neighbours' counts and shares take in part of that weight.", "The remaining notes are on the crystal's structure and ground state.", "The magnetic order is undecided, since the lowest states are too close to rank with confidence.", "The gap depends on the order: in r²SCAN+U and on the same k-points, another state, with opposed spins and no net moment, has a gap that is 0.38 eV wider."]}, "run_times": {"this_property": ["Our DFT code, r²SCAN+U single point with density of states, 2 runs (12 atoms, 6×6×6 k-mesh, 12×12×12 k-mesh for the density of states, spin-polarised): 45 to 67 s each on 16 vCPUs (AMD EPYC).", "Of these, the runs added for the analysis of the shells (methods run: r²SCAN+U) used 12 vCPU-minutes.", "Of these, the runs added for the analysis of the band edges (methods run: r²SCAN+U) used 18 vCPU-minutes.", "A calculation may also rest on runs that weren't added for it."]}}